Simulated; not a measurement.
{"formula": "HfCu2Ga3", "space_group": "Cmmm", "property": "optical response and colour of a metal", "method": {"name": "r²SCAN", "program": "dft", "known_error": "In our tests on 21 metals, its reflectance near 633 nm missed the measured one by 4 percentage points in the median, but by 19 to 28 in copper, TiN and AuAl₂, and in an earlier test by 38 in VN."}, "notes": ["The spectrum is that of independent particles, without local fields or spin–orbit coupling. The free electrons' damping isn't calculated, but taken as 0.1 eV. The transitions between bands are smeared by 0.1 eV, and their lifetimes, which would smooth peaks and dips, are left out.", "A reflectance is a flat surface's at normal incidence, and the colour is that of its mirror reflection in daylight. They and ε are means over polarisations. The film is free-standing and has that mean ε, and the sunlight is AM1.5G. The sphere is far smaller than the wavelength, and a value for a range is a mean over photon energy. The dip is the lowest clear local minimum from 390 to 750 nm, and its place is only rough.", "r²SCAN puts the filled d bands of Cu too high, so any transitions from them begin too low, in a true metal by some tenths of an eV.", "The lowest plasmon is taken as the first energy at which ε₁ rises through zero with an ε₂ under 2, or under 5 if that zero is sharp. The strongest peak of energy loss can lie far higher. Over 8 eV ε₁ often grazes zero, so the plasmon can be many eV wide, and another zero could have counted. Its energy hasn't been tested against measurement."], "structure": {"cell": {"a": 3.883, "b": 11.837, "c": 3.904}, "sites": [["Hf", "2a", 0, 0, 0], ["Cu", "4i", 0, 0.3167, 0], ["Ga", "2c", 0.5, 0, 0.5], ["Ga", "4j", 0, 0.1721, 0.5]], "relaxed_in": "r²SCAN", "starting_structure": "a calculated one from the Alexandria database"}, "values": {"unscreened_plasma_energy_of_free_electrons_eV": 5.9, "least_unscreened_plasma_energy_over_polarisations_eV": 4.36, "polarisation_of_plasmon_and_onset": "along c", "lowest_plasmon_eV": 15.19, "interband_onset_eV": null, "reflectance_percent": {"450 nm": 53, "550 nm": 55, "633 nm": 54, "650 nm": 53}, "permittivity_at_633_nm": {"ε1": 4.3, "ε2": 23}, "dip_in_reflectance": {"wavelength_nm": 390, "reflectance_percent": 51}, "interband_ε2": {"0.5 eV": 48, "0.75 eV": 26, "1 eV": 22, "1.25 eV": 21, "1.5 eV": 18, "2 eV": 23, "3 eV": 17, "5 eV": 8.9}, "colour_CIELAB": {"L*": 79, "a*": -1, "b*": 2, "C*": 2}, "sunlight_absorbed_by_an_opaque_piece_percent": 39, "daylight_through_a_10_nm_film_percent": 20, "width_of_hyperbolic_range_eV": 0.0, "absorption_of_a_small_sphere_in_water_um2_per_um3": {"400 to 700 nm": 13, "700 to 1350 nm": 5.9}, "mean_interband_ε2_from_800_to_2500_nm": 25}, "ground_state": {"method": "r²SCAN", "program": "dft", "energy_above_hull_meV_per_atom": 85, "magnetic_order": "none"}, "notes_on_the_results": {"notes": ["The free electrons' plasma energy is 5.90 eV (5.8 along a, 4.4 along b and 7.2 along c). The plasmon is given for light polarised along c, where the crystal conducts best. That polarisation's ε₁ first rises through zero at 1.76 eV, but with an ε₂ of 14 that is too damped to count as a plasmon. The lowest zero that is sharp, or has little loss, is the plasmon at 15.19 eV.", "Up to 8 eV, the mean ε₂ of the transitions between bands has a local peak of 23 at 2.1 eV. For light polarised along c, the ε₂ of the transitions between bands is already over 1 at 0.3 eV, the lowest energy that is looked at, so no onset is given. A clear window, in which it stays under 1 just above the plasmon, is looked for only where the plasmon lies under 5 eV.", "At 633 nm, by axis, ε is −0.21 + 19i along a, 12 + 29i along b and 0.85 + 21i along c. Depending on the polarisation, it reflects 53% along a, 55% along b and 54% along c, a contrast of 2 points.", "The absorption of a small sphere of it in water has no strong, clear peak between 0.5 and 5 eV, but rises to 60 μm² per μm³ by 5 eV. The sphere's plasmon needs ε₁ near −3.5 and a small ε₂.", "From 0.97 eV to 4.30 eV, ε₁ is negative for one polarisation and positive for another. But to count as hyperbolic it has to be larger in size than ε₂ in both, and no such range is 0.05 eV wide. Within that stretch it comes nearest at 1.63 eV, where ε is −2.4 + 19i along a, 9.2 + 25i along b and −4.9 + 13i along c."]}, "run_times": {"this_property": ["r²SCAN single point with independent-particle optics (6 atoms, 648 k-points, 324-point k-mesh for the optics, 86 bands, k·p interpolation between the k-points): 74 s on 4 vCPUs (AMD EPYC)."]}}